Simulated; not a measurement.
{"formula": "NaFeAmWO6", "space_group": "P2_1", "property": "orbital make-up of the electronic states", "method": {"name": "r²SCAN+U (U = 2.5 eV on Fe and 3 eV on W), with Löwdin's projections of the states", "program": "our DFT code", "known_error": "In our tests on eleven compounds of Cr to Ni, VASP's U, which acts on other orbitals than our DFT code's, gave the d states 1 to 9 points more of the valence edge, in one made the lowest empty state another band's, and moved the d states' centre up by up to 0.4 eV and the anion's p down by up to 0.6 in the five where those were compared, while another choice of orbitals often changes a share by 10 to 60% of itself."}, "notes": ["Our DFT code projects the states on free atoms' orbitals, made orthogonal by Löwdin's method, and our own script averages over energy, so counts and shares are approximate.", "A shell's centre is the mean energy of the middle 80% of its filled states, over all its element's atoms, and its marks are the means around their 10% and 90% points. Its count includes its share of the bonds, so a formally empty shell has one too.", "What a shell has below the lowest energy that is counted, as in the 2s bands of N, O and F, is left out, so its count can be short.", "Energies are from the valence-band top, and states are counted down to −12 eV. A shell may have gaps between its marks, so its centre is a mean and needn't be a level. Weight in a distant band can pull a mark far out, and the centre too.", "The U lowers the filled states of the shell that it acts on and raises the empty ones, so these figures depend on its size.", "In reality the 5f states of Am are much changed by spin–orbit coupling and by correlation, which are left out, so their figures are only a rough guide.", "The shares of the highest filled and the lowest empty state are means over any states that are degenerate with them. Those within 0.3 eV can differ, since a flatter band nearby can outweigh that state.", "The rest of the states lies in shells that aren't named, such as most elements' outer s, or in no orbital, as between the atoms. Most metals' empty p shells aren't projected on, so their neighbours' counts and shares take in part of that weight.", "The d shell of Am is wide enough to take in part of the neighbours' states, so its weight in the filled states can be too high.", "These states are calculated without spin–orbit coupling, which would split W 5d.", "The remaining notes are on the crystal's structure and ground state.", "Nearly all the compounds of Am from which the hull is built are copies of like elements' compounds, so a missing competing phase is likelier than usual.", "A partly filled 5f shell has several states in r²SCAN, and a calculation can end in one that is up to 0.1 eV per atom above the lowest, with another gap and another ranking of the magnetic orders. In our tests against measurement, r²SCAN bound trivalent americium too weakly, by about 0.8 eV for each Am atom, and tetravalent by 0.4. So it can make americium divalent where it really isn't.", "The ground state's moments on americium are the spins alone, without the orbital moments that spin–orbit coupling brings. In trivalent americium, the usual kind, the orbital moment cancels the spin, so americium may really have no moment.", "r²SCAN puts the filled 5f levels of americium too high and the empty ones too low, so the real gap may be much wider than r²SCAN's, as it was by 1.5 to 2 eV in our tests of three dioxides.", "With spin–orbit coupling a gap in r²SCAN+U is usually too narrow, so it needn't be nearer the real one than the gap without.", "r²SCAN+U can choose the wrong magnetic order, or give one to a crystal that really has none."], "caution": "The crystal's structure or ground state is in some doubt; see the notes after the results.", "structure": {"cell": {"a": 5.487, "b": 5.485, "c": 7.981, "beta": 90.22}, "sites": [["Na", "2a", 0.2572, 0, 0.4988], ["Fe", "2a", 0.2497, 0.53, 0.2562], ["Am", "2a", 0.2563, 0.0641, 0.0016], ["W", "2a", 0.2411, 0.5226, 0.7349], ["O", "2a", 0.049, 0.2017, 0.2757], ["O", "2a", 0.0822, 0.2197, 0.7215], ["O", "2a", 0.1643, 0.4994, 0.9902], ["O", "2a", 0.3203, 0.5529, 0.515], ["O", "2a", 0.4421, 0.7952, 0.8046], ["O", "2a", 0.4665, 0.8223, 0.2001]], "relaxed_in": "r²SCAN+U (U = 2.5 eV on Fe and 3 eV on W)", "starting_structure": "a guess, made by putting other elements into another crystal's structure, with its cell estimated from like compounds, by learned potentials and a fit to DFT's volumes"}, "values": {"filled_shells": {"Fe 3d": {"electrons_per_atom": 6.1, "centre_eV": -3.7, "lower_mark_eV": -6.5, "upper_mark_eV": -0.6}, "Am 6d": {"electrons_per_atom": 1.1, "centre_eV": -4.87, "lower_mark_eV": -7.0, "upper_mark_eV": -2.6}, "Am 5f": {"electrons_per_atom": 6.2, "centre_eV": -0.83, "lower_mark_eV": -2.5, "upper_mark_eV": -0.2}, "W 5d": {"electrons_per_atom": 3.0, "centre_eV": -6.23, "lower_mark_eV": -7.2, "upper_mark_eV": -4.0}, "O 2p": {"electrons_per_atom": 4.9, "centre_eV": -4.36, "lower_mark_eV": -6.8, "upper_mark_eV": -2.4}}, "shares_within_0.3_eV_of_the_valence_band_top_percent": {"Am 5f": 56, "Fe 3d": 29, "O 2p": 12, "W 5d": 1, "Am 6d": 1, "the rest": 1}, "shares_within_0.3_eV_of_the_conduction_band_bottom_percent": {"Am 5f": 86, "O 2p": 8, "W 5d": 2, "Am 6d": 1, "Fe 3d": 1, "the rest": 2}, "shares_of_the_highest_filled_state_percent": {"Fe 3d": 45, "Am 5f": 37, "O 2p": 15, "W 5d": 1, "Am 6d": 1, "the rest": 1}, "shares_of_the_lowest_empty_state_percent": {"Am 5f": 89, "O 2p": 5, "W 5d": 2, "Am 6d": 1, "Fe 3d": 1, "the rest": 2}, "other_spins_edge_below_the_valence_band_top_eV": 1.21, "other_spins_edge_above_the_conduction_band_bottom_eV": 1.45, "top_and_bottom_have_opposite_spins": false}, "ground_state": {"method": "r²SCAN+U", "program": "our DFT code", "energy_above_hull_meV_per_atom": 7, "magnetic_order": "ferrimagnetic", "kind_of_order_is_decided_in_this_method": false}, "notes_on_the_results": {"notes": ["The remaining notes are on the crystal's structure and ground state.", "The lowest calculated mixture of competing phases rests on the fitted energy of Fe, with which that metal's compounds are usually off by 0.1 eV for each of its atoms, and seldom by over 0.3. Alloys and other metal-rich compounds of Fe are left out in r²SCAN+U, and one of them might lower the mixture.", "The magnetic order is undecided, since the lowest states are too close to rank with confidence.", "The electrons with a U may settle in several states, and this is the lowest that a search found in this cell."]}, "run_times": {"this_property": ["Our DFT code, r²SCAN+U single point with density of states (20 atoms, 144 k-points, 700-point k-mesh for the density of states, spin-polarised): 7.5 min on 16 vCPUs (Intel Xeon)."]}}